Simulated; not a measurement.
{"formula": "ZnBeS2", "space_group": "R3m", "property": "large polarons", "method": {"name": "r²SCAN, by Fröhlich's model and Feynman's solution of it, from the band masses, the Born charges and the vibrations at Γ", "program": "dft", "known_error": "In our tests on six simple semiconductors and halides, the electrons' coupling lay within 20% of the value that follows from measurements in five (listed by Devreese, arXiv:cond-mat/0004497) and was half of it in CuCl (whose measured phonon we took from memory), and holes, edges of d or f bands and compounds of Pb, Bi or Po weren't tested."}, "notes": ["Masses are in electron masses, at the polar phonons' energy from each band edge, and α is the Fröhlich coupling. The model leaves out short-range forces, which can trap a carrier whatever its α.", "Here k is in the reciprocal vectors of the cell that is given.", "The remaining notes are on the crystal's structure and ground state.", "The gap in r²SCAN is typically 20 to 30% too narrow, by our tests."], "values": {"electron_frohlich_coupling": 0.71, "electron_polaron_binding_meV": 40, "electron_polaron_mass_m_e": 0.46, "hole_frohlich_coupling": 0.933, "hole_polaron_binding_meV": 53, "hole_polaron_mass_m_e": 0.82, "mean_longitudinal_polar_phonon_meV": 56}, "structure": {"cell": {"a": 3.629, "c": 17.867}, "sites": [["Zn", "3a", 0, 0, 0], ["Be", "3a", 0, 0, 0.4994], ["S", "3a", 0, 0, 0.1297], ["S", "3a", 0, 0, 0.6162]], "relaxed_in": "r²SCAN", "starting_structure": "a calculated one from the Materials Project"}, "ground_state": {"method": "r²SCAN", "program": "dft", "energy_above_hull_meV_per_atom": 51, "magnetic_order": "none"}, "notes_on_the_results": {"notes": ["ε∞ is 5.19 and ε₀ is 8.01, and 1/ε∞ − 1/ε₀, as a mean over directions, is 0.0680. The longitudinal polar modes that screen most lie between 36 and 77 meV.", "Electrons, at the zone-boundary point k = (0, 0.5, 1): the conductivity mass is 0.40, and α uses ⟨√m⟩² = 0.43. Summed over the polar modes, α is 0.71, and with a mean phonon of 56 meV the length √(ħ/2mω) is 12.6 Å. The polaron is bound by 40.2 meV, and its mass is 0.46. By direction and band, the masses run from about 0.27 to 0.93 or more, so one mass stands for them only roughly.", "Holes, at Γ: the conductivity mass is 0.69, and α uses ⟨√m⟩² = 0.76, over 2 bands. Summed over the polar modes, α is 0.93, and with a mean phonon of 56 meV the length √(ħ/2mω) is 9.4 Å. The polaron is bound by 53.0 meV, and its mass is 0.82. By direction and band, the masses run from about 0.23 to 3.7 or more, so one mass stands for them only roughly."]}, "run_times": {"this_property": ["r²SCAN DFPT Γ-point phonons, permittivity and Born charges with their ground state (4 atoms, 196 k-points, further k-points of its own for the field's response): 4 s on one H100 GPU.", "r²SCAN single point with band energies, 2 runs (4 atoms, 196 k-points): 3 s (bands at 98 k-points) and 3 s (bands at 56 k-points) on 4 vCPUs (AMD EPYC).", "Together these used 24 vCPU-seconds and 4 s of an H100."]}}